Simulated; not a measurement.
{"formula": "NaTl2Ni2F7", "space_group": "I4/mmm", "property": "orbital make-up of the electronic states", "method": {"name": "r²SCAN+U (U = 2.4 eV on Ni), with Löwdin's projections of the states", "program": "our DFT code", "known_error": "In our tests on eleven compounds of Cr to Ni, VASP's U, which acts on other orbitals than our DFT code's, gave the d states 1 to 9 points more of the valence edge, in one made the lowest empty state another band's, and moved the d states' centre up by up to 0.4 eV and the anion's p down by up to 0.6 in the five where those were compared, while another choice of orbitals often changes a share by 10 to 60% of itself."}, "notes": ["Our DFT code projects the states on free atoms' orbitals, made orthogonal by Löwdin's method, and our own script averages over energy, so counts and shares are approximate.", "A shell's centre is the mean energy of the middle 80% of its filled states, over all its element's atoms, and its marks are the means around their 10% and 90% points. Its count includes its share of the bonds, so a formally empty shell has one too.", "What a shell has below the lowest energy that is counted, as in the 2s bands of N, O and F, is left out, so its count can be short.", "Energies are from the valence-band top, and states are counted down to −12 eV, or −17 for Tl 6s. A shell may have gaps between its marks, so its centre is a mean and needn't be a level. Weight in a distant band can pull a mark far out, and the centre too.", "The U lowers the filled states of the shell that it acts on and raises the empty ones, so these figures depend on its size.", "The shares of the highest filled and the lowest empty state are means over any states that are degenerate with them. Those within 0.3 eV can differ, since a flatter band nearby can outweigh that state.", "The rest of the states lies in shells that aren't named, such as most elements' outer s, or in no orbital, as between the atoms. Most metals' empty p shells aren't projected on, so their neighbours' counts and shares take in part of that weight.", "These states are calculated without spin–orbit coupling, which would split Tl 6p.", "The remaining notes are on the crystal's structure and ground state.", "In our tests on five chlorides and bromides, the gap in r²SCAN with a U was up to 1.5 eV too narrow. We have tested no fluoride, whose gap may be several eV too narrow.", "With spin–orbit coupling a gap in r²SCAN+U is usually too narrow, so it needn't be nearer the real one than the gap without.", "r²SCAN+U can choose the wrong magnetic order, or give one to a crystal that really has none."], "structure": {"cell": {"a": 3.999, "c": 21.936}, "sites": [["Na", "2a", 0, 0, 0], ["Tl", "4e", 0, 0, 0.1837], ["Ni", "4e", 0, 0, 0.4106], ["F", "2b", 0, 0, 0.5], ["F", "4e", 0, 0, 0.3198], ["F", "8g", 0, 0.5, 0.0861]], "relaxed_in": "r²SCAN+U (U = 2.4 eV on Ni)", "starting_structure": "a calculated one from the Alexandria database"}, "values": {"filled_shells": {"Tl 6s": {"electrons_per_atom": 1.8, "centre_eV": -2.36, "lower_mark_eV": -5.0, "upper_mark_eV": -0.3}, "Tl 6p": {"electrons_per_atom": 0.5, "centre_eV": -3.33, "lower_mark_eV": -4.9, "upper_mark_eV": -1.1}, "Ni 3d": {"electrons_per_atom": 8.1, "centre_eV": -1.86, "lower_mark_eV": -5.0, "upper_mark_eV": -0.5}, "F 2p": {"electrons_per_atom": 5.7, "centre_eV": -3.1, "lower_mark_eV": -5.1, "upper_mark_eV": -1.1}}, "shares_within_0.3_eV_of_the_valence_band_top_percent": {"F 2p": 41, "Ni 3d": 31, "Tl 6s": 26, "Tl 6p": 1, "the rest": 1}, "shares_within_0.3_eV_of_the_conduction_band_bottom_percent": {"Tl 6p": 73, "Ni 3d": 10, "F 2p": 5, "Tl 6s": 2, "the rest": 10}, "shares_of_the_highest_filled_state_percent": {"F 2p": 46, "Tl 6s": 36, "Ni 3d": 17, "Tl 6p": 1, "the rest": 1}, "shares_of_the_lowest_empty_state_percent": {"Tl 6p": 73, "Ni 3d": 10, "F 2p": 4, "Tl 6s": 2, "the rest": 11}}, "ground_state": {"method": "r²SCAN+U", "program": "our DFT code", "energy_above_hull_meV_per_atom": 28, "magnetic_order": "antiferromagnetic"}, "run_times": {"this_property": ["Our DFT code, r²SCAN+U single point with density of states (24 atoms, 5×5×5 k-mesh, 10×10×10 k-mesh for the density of states, spin-polarised): 2.4 min on 16 vCPUs (Intel Xeon)."]}}